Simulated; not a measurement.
{"formula": "RbAgSeCl6", "space_group": "P312", "property": "refractive index and optical absorption", "method": {"name": "r²SCAN+rVV10 by independent particles, moved to HSE06's gap, without excitons, local fields, phonons or spin–orbit coupling", "program": "dft", "known_error": "In our tests on 54 crystals with direct gaps over 1.2 eV, it missed the refractive index measured below the gap by 3% on average, while Abbe numbers were about a quarter too high, and absorption near the edge was often only half the measured."}, "notes": ["The onsets share the error of HSE06's gap. In our tests on 80 compounds of Cu or Ag, HSE06 missed the measured gap by 0.35 eV on average, and was usually too narrow.", "Coordinates of k are in the reciprocal axes of the conventional cell.", "The remaining notes are on the crystal's structure and ground state.", "r²SCAN+rVV10 puts Cu's and Ag's filled d levels too high, so such a compound's gap is typically 1 to 2 eV too narrow, and can close."], "caution": "Some of these results are doubtful; see the notes after them.", "values": {"refractive_index_at_long_wavelengths": 1.98, "electronic_permittivity": 3.93, "refractive_index_at_589_nm": 2.09, "refractive_index_at_589_nm_by_polarisation": {"across c": 2.12, "along c": 2.02}, "birefringence_at_long_wavelengths": 0.068, "birefringence_at_589_nm": 0.103, "abbe_number": 11, "onset_of_direct_absorption_at_1_per_μm_eV": 3.28, "onset_above_band_gap_eV": 0.03, "onset_of_direct_absorption_at_10_per_μm_eV": 3.35, "direct_absorption_at_589_nm_per_μm": 0, "efficiency_of_an_ideal_solar_cell_0.5_μm_thick_by_direct_absorption_percent": 2.2}, "structure": {"cell": {"a": 6.798, "c": 6.816}, "sites": [["Rb", "1a", 0, 0, 0], ["Ag", "1d", "1/3", "2/3", 0.5], ["Se", "1f", "2/3", "1/3", 0.5], ["Cl", "6l", 0.3873, 0.0331, 0.7063]], "relaxed_in": "r²SCAN+rVV10", "starting_structure": "a calculated one from the Alexandria database"}, "ground_state": {"method": "r²SCAN+rVV10", "program": "dft", "energy_above_hull_meV_per_atom": 84, "magnetic_order": "none"}, "notes_on_the_results": {"notes": ["Every transition is moved up by 1.05 eV, which makes the least direct gap 3.26 eV, as in HSE06. That is also its band gap.", "The transition across r²SCAN+rVV10's least direct gap, at a point near k = (0.33, 0.33, 0.25), is weak: its Kane energy 2|p|²/m is 0.03 eV, as a mean over polarisations (0.04 across c and 0.00 along c). The first transition at that point whose mean Kane energy is 1 eV or more lies 1.25 eV higher. But absorption is strong just above that gap, so the transition across the least direct gap doesn't describe the edge.", "Some polarisation reaches 1 per μm at 3.28 eV, and at 3.60 eV all of them do, a spread of 0.32 eV. By axis, it is first reached at 3.28 eV across c and 3.60 eV along c.", "Up to 10 eV, the mean ε₂, smoothed by 0.1 eV, has 5 peaks, of which the lowest in energy and the most prominent are 2.2 at 3.5 eV, 7.7 at 4.4 eV, 3.5 at 4.9 eV and 7.6 at 6.4 eV.", "Spin–orbit coupling, which is left out, narrows the least direct gap by 0.17 eV, and may move the onsets by as much.", "The remaining notes are on the crystal's structure and ground state.", "The crystal's relaxation began in space group C2 with 9 atoms in the primitive cell, and ended within 0.03 Å of the higher symmetry of space group P312."]}, "run_times": {"this_property": ["HSE06 single point with band energies (9 atoms, 36 k-points, bands at 6 k-points): 23 s on 16 vCPUs (Intel Xeon).", "r²SCAN+rVV10 single point with independent-particle optics (9 atoms, 60 k-points, 30-point k-mesh for the optics, 92 bands, k·p interpolation between the k-points): 51 s on 4 vCPUs (Intel Xeon).", "r²SCAN+rVV10 single point with independent-particle optics (9 atoms, 60 k-points, 1 k-point for the optics, 18 empty bands): 45 s on 4 vCPUs (Intel Xeon).", "Together these used 13 vCPU-minutes."]}}